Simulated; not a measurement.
{"formula": "ZnS2", "space_group": "Pa-3", "property": "the gap in a hybrid made for molecules, with unscreened exchange at long range", "method": {"name": "a long-range corrected hybrid, starting from the crystal as relaxed in r²SCAN", "program": "dft", "settings": {"hybrid": "CAM-B3LYP"}, "run_in": "CAM-B3LYP", "as_run": ["The DFT code calculated the crystal as relaxed in r²SCAN, with no atom moved, in CAM-B3LYP, which has 19% exact exchange at short range and 65% at long range, with parameters fitted to molecules."], "in_general": "CAM-B3LYP (Yanai et al., 2004) and LC-ωPBE (Vydrov and Scuseria, 2006) lack a crystal's screening. Spin–orbit coupling and zero-point motion are left out. Allowing for those, in our tests CAM-B3LYP's gaps were 1 to 3 eV too wide in semiconductors and main-group oxides, and LC-ωPBE's 4 to 5, reaching 5 and 7 with partly filled d shells. CAM-B3LYP was within about 1 eV in alkali halides and alkaline-earth fluorides. The DFT code gives the levels and the moments. Our own scripts find the band edges, taking levels between the k-mesh's points from a like hybrid of shorter range."}, "notes": ["The DFT code calculated the crystal as relaxed in r²SCAN, with no atom moved, in CAM-B3LYP, which has 19% exact exchange at short range and 65% at long range, with parameters fitted to molecules."], "values": {"band_gap_by_CAM-B3LYP_in_eV": 5.36}, "structure": {"cell": {"a": 5.949}, "sites": [["Zn", "4a", 0, 0, 0], ["S", "8c", 0.3994, 0.3994, 0.3994]], "relaxed_in": "r²SCAN", "starting_structure": "a calculated one from the Materials Project"}, "notes_on_the_results": {"notes": ["Band gap (CAM-B3LYP): 5.36 eV, indirect, from Γ to a point near k = (0.23, 0.23, 0.23). The least direct gap is 5.85 eV, at a point near k = (0.33, 0, 0). r²SCAN's own gap is 1.81 eV, and its least direct gap is 2.01 eV. Here k is in the reciprocal axes of the conventional cell."]}, "run_times": {"this_calculation": ["CAM-B3LYP single point (12 atoms, 54 k-points): 18 s on 16 vCPUs (Intel Xeon).", "The DFT code, double-range-separated hybrid single point with band energies (12 atoms, 54 k-points, bands at 3 k-points): 37 s on 16 vCPUs (Intel Xeon).", "Together these used 15 vCPU-minutes."]}}